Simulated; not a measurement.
{"material": "Cu on c-BN(001)", "family": "contacts to nitride semiconductors", "design": {"semiconductor": "c-BN", "face": "(001)", "contact": "Cu"}, "name": "Cu on c-BN(001)", "semiconductor": "c-BN", "semiconductor_face": "(001)", "contact": "Cu", "contact_structure": "fcc", "contact_space_group": "Fm-3m", "spin": "none, so any magnetic order is left out", "terminating_element": null, "segregated_element": null, "method": "Periodic cells of alternating semiconductor and contact, each with two interfaces and its own orientation of the contact, which takes the strain. The learned potential PET-MAD chose each cell's endings and arrangement. Our DFT code then relaxed all but the semiconductor's middle in r²SCAN (PAW, 480 eV). A barrier joins r²SCAN's Fermi level to the bulk's HSE06 band edges through the electrostatic potential in that middle, with spin–orbit coupling in the valence edge. It and the interface energy are means of the cell's two interfaces. The interface energy is against the bulk semiconductor and the strained contact, whose strain energy is the learned potential's, at the chemical potentials given, which are in the middle of any range that is left free, and against the pure element for any added atoms. That with no reservoir has each cell at the potentials that favour it least, of those that the two crystals allow. A relaxation has settled once its forces are under 0.12 eV/Å and the next step promises under 0.03 eV, or once they are under 0.35 eV/Å and two steps have gained under 0.03 eV.", "check_against_measurements": {"summary": "This method failed its comparison with measurements on such contacts. Against published electron barriers of 13 contacts on GaN and AlN, it was 1.16 eV off (root mean square), though studies of n-type and p-type layers differ by more than that among themselves. Within one study, the difference between two contacts was 1.00 eV off, which is worse than the 0.42 eV of predicting none. AlGaN₂, BN, most compounds and interface energies are unchecked. That comparison came before the search was made to favour stoichiometric faces, and a rerun of most of its cases was still worse than predicting none. The calculated gaps of GaN and AlN are 3.15 and 5.61 eV, against a measured 3.43 (Liu et al., MRS Proceedings) and 6.02 (Physical Review B 82, 075208, 2010). So these values are this method's, and aren't known to be a real contact's.", "properties": {}}, "notes": ["with one cell, the barrier is that of the arrangement found, and another search could give a different one", "every interface is clean and at 0 K; the search lets the outer 3 to 4 Å of each crystal mix, which for a reactive metal can take up most or all of the contact, as that may be only 11 Å thick", "the search is short and can miss the lowest arrangement, and the barriers have no image lowering or band bending", "the k-mesh is shifted to leave out the zone's centre, so states at a band's very edge aren't sampled; a negative barrier means that the Fermi level lies in the band, and its size is rough", "VASP supplied the band edges' small steps from the k-mesh to the true extrema, and the spin–orbit shift", "in choosing the cells, any more or less N than a stoichiometric face has was priced at whichever end of the semiconductor's range of chemical potentials favours it least"], "electron_barrier_eV": 3.42, "hole_barrier_eV": 2.36, "hse06_band_gap_eV": 5.78, "interface_energy_J_per_m2": 4.92, "interface_energy_with_no_reservoir_J_per_m2": 4.92, "values_are": "means over the cells", "cells_without_a_result": 0, "barrier_standard_error_eV": 0.27, "barrier_standard_error_is": "from the 0.27 eV by which such a contact's cells usually scatter", "chemical_potentials_against_the_elements_eV": {"B": -1.32, "N": -1.32, "Cu": 0.0}, "cells": [{"contact_face": "(100)", "contact_strains_percent": [1.0, 1.0], "area_angstrom2": 26.1, "formula": "B36Cu32N36", "electron_barrier_eV": 3.42, "hole_barrier_eV": 2.36, "interface_energy_J_per_m2": 4.92, "k_mesh": [6, 6, 1], "largest_force_eV_per_angstrom": 0.256, "relaxation_settled": true, "thickest_mixed_layer_angstrom": 0.0, "contact_atoms": 32, "contact_atoms_over_3.6_angstrom_from_the_semiconductors": 20, "structure_from_the_learned_potential": {"lattice_angstrom": [[5.11, 0.0, 0.0], [0.0, 5.11, 0.0], [-1.267, -1.282, 31.345]], "species": ["Cu", "Cu", "Cu", "Cu", "Cu", "Cu", "Cu", "Cu", "N", "N", "B", "B", "B", "B", "N", "N", "N", "N", "B", "B", "B", "B", "N", "N", "N", "N", "B", "B", "B", "B", "N", "N", "N", "N", "B", "B", "B", "B", "N", "N", "N", "N", "B", "B", "B", "B", "N", "N", "N", "N", "B", "B", "B", "B", "N", "N", "N", "N", "B", "B", "B", "B", "N", "N", "N", "N", "B", "B", "B", "B", "N", "N", "N", "N", "B", "B", "B", "B", "N", "N", "Cu", "Cu", "Cu", "Cu", "Cu", "Cu", "Cu", "Cu", "Cu", "Cu", "Cu", "Cu", "Cu", "Cu", "Cu", "Cu", "Cu", "Cu", "Cu", "Cu", "Cu", "Cu", "Cu", "Cu"], "cartesian_positions_angstrom": [[2.548, -0.001, -11.265], [5.091, -0.001, -11.264], [5.097, 2.553, -11.25], [2.544, 2.553, -11.25], [3.821, 3.745, -9.462], [1.266, 3.76, -9.485], [1.266, 1.351, -9.48], [3.821, 1.364, -9.459], [1.274, -0.001, -8.109], [3.829, -0.001, -8.11], [2.558, -0.002, -7.328], [5.102, -0.003, -7.328], [4.688, 2.55, -6.99], [2.974, 2.553, -6.986], [0.002, 3.819, -6.325], [2.546, 3.82, -6.322], [0.005, 1.283, -6.323], [2.548, 1.286, -6.322], [1.274, 3.816, -5.434], [1.277, 1.292, -5.434], [3.831, 3.851, -5.385], [3.833, 1.257, -5.385], [1.277, -0.0, -4.53], [1.277, 2.554, -4.511], [3.832, 5.109, -4.501], [3.831, 2.553, -4.499], [2.549, 2.555, -3.604], [2.544, 0.0, -3.608], [5.116, 2.555, -3.605], [5.121, 0.0, -3.608], [2.555, 3.832, -2.71], [2.555, 1.278, -2.71], [5.11, 3.832, -2.71], [5.11, 1.278, -2.71], [3.832, 1.278, -1.807], [3.832, 3.832, -1.807], [1.278, 1.278, -1.807], [1.278, 3.832, -1.807], [3.832, 2.555, -0.903], [3.832, 5.11, -0.903], [1.278, 2.555, -0.903], [1.278, 5.11, -0.903], [0.0, 0.0, 0.0], [0.0, 2.555, 0.0], [2.555, 0.0, 0.0], [2.555, 2.555, 0.0], [0.0, 1.278, 0.903], [0.0, 3.832, 0.903], [2.555, 1.278, 0.903], [2.555, 3.832, 0.903], [1.278, 3.832, 1.807], [1.278, 1.278, 1.807], [3.832, 3.832, 1.807], [3.832, 1.278, 1.807], [1.278, 5.11, 2.71], [1.278, 2.555, 2.71], [3.832, 5.11, 2.71], [3.832, 2.555, 2.71], [2.556, 2.548, 3.605], [2.555, 0.005, 3.607], [0.001, 2.547, 3.609], [0.001, 0.01, 3.609], [2.555, 3.83, 4.498], [0.001, 3.833, 4.503], [2.556, 1.277, 4.512], [5.11, 1.278, 4.529], [3.852, 3.831, 5.386], [1.26, 3.833, 5.387], [3.819, 1.276, 5.434], [1.294, 1.276, 5.433], [1.289, 0.007, 6.325], [3.823, 2.549, 6.323], [3.824, 0.004, 6.325], [1.291, 2.548, 6.323], [2.556, 4.685, 6.984], [2.557, 2.974, 6.989], [0.002, 2.559, 7.328], [0.002, 5.105, 7.332], [0.003, 3.831, 8.11], [0.002, 1.278, 8.11], [3.746, 3.824, 9.466], [1.365, 3.829, 9.468], [3.758, 1.27, 9.488], [1.345, 1.275, 9.496], [2.554, 5.101, 11.258], [2.554, 2.55, 11.258], [5.108, 2.558, 11.268], [5.108, 5.096, 11.268], [1.274, 1.271, 13.028], [1.276, 3.826, 13.038], [3.834, 1.271, 13.029], [3.832, 3.826, 13.038], [5.109, 5.107, 14.804], [5.109, 2.544, 14.803], [2.554, 5.108, 14.79], [2.553, 2.544, 14.789], [3.828, 3.825, 16.546], [3.829, 1.271, 16.562], [1.278, 3.825, 16.546], [1.278, 1.271, 16.562], [2.554, 2.549, 18.318], [2.554, 5.104, 18.317], [5.108, 2.551, 18.319], [5.108, 5.102, 18.317]]}, "structure_relaxed_in_r2scan": {"lattice_angstrom": [[5.11, 0.0, 0.0], [0.0, 5.11, 0.0], [-1.277, -1.281, 31.349]], "species": ["Cu", "Cu", "Cu", "Cu", "Cu", "Cu", "Cu", "Cu", "N", "N", "B", "B", "B", "B", "N", "N", "N", "N", "B", "B", "B", "B", "N", "N", "N", "N", "B", "B", "B", "B", "N", "N", "N", "N", "B", "B", "B", "B", "N", "N", "N", "N", "B", "B", "B", "B", "N", "N", "N", "N", "B", "B", "B", "B", "N", "N", "N", "N", "B", "B", "B", "B", "N", "N", "N", "N", "B", "B", "B", "B", "N", "N", "N", "N", "B", "B", "B", "B", "N", "N", "Cu", "Cu", "Cu", "Cu", "Cu", "Cu", "Cu", "Cu", "Cu", "Cu", "Cu", "Cu", "Cu", "Cu", "Cu", "Cu", "Cu", "Cu", "Cu", "Cu", "Cu", "Cu", "Cu", "Cu"], "cartesian_positions_angstrom": [[2.555, 0.0, -11.269], [5.108, 0.0, -11.269], [5.111, 2.556, -11.26], [2.552, 2.556, -11.26], [3.832, 3.753, -9.483], [1.277, 3.767, -9.496], [1.277, 1.343, -9.497], [3.832, 1.358, -9.483], [1.278, 0.001, -8.117], [3.833, 0.001, -8.125], [2.561, -0.0, -7.333], [5.105, 0.0, -7.333], [4.686, 2.552, -6.983], [2.976, 2.557, -6.983], [0.002, 3.827, -6.331], [2.546, 3.829, -6.328], [0.006, 1.28, -6.328], [2.55, 1.282, -6.33], [1.273, 3.82, -5.444], [1.279, 1.287, -5.447], [3.83, 3.858, -5.397], [3.832, 1.252, -5.397], [1.277, -0.0, -4.529], [1.276, 2.552, -4.52], [3.832, 5.11, -4.499], [3.831, 2.555, -4.501], [2.548, 2.555, -3.613], [2.543, -0.0, -3.613], [5.114, 2.555, -3.613], [5.122, 0.0, -3.613], [2.555, 3.832, -2.71], [2.555, 1.278, -2.71], [5.11, 3.832, -2.71], [5.11, 1.278, -2.71], [3.832, 1.278, -1.807], [3.832, 3.832, -1.807], [1.278, 1.278, -1.807], [1.278, 3.832, -1.807], [3.832, 2.555, -0.903], [3.832, 5.11, -0.903], [1.278, 2.555, -0.903], [1.278, 5.11, -0.903], [0.0, 0.0, 0.0], [0.0, 2.555, 0.0], [2.555, 0.0, 0.0], [2.555, 2.555, 0.0], [0.0, 1.278, 0.903], [0.0, 3.832, 0.903], [2.555, 1.278, 0.903], [2.555, 3.832, 0.903], [1.278, 3.832, 1.807], [1.278, 1.278, 1.807], [3.832, 3.832, 1.807], [3.832, 1.278, 1.807], [1.278, 5.11, 2.71], [1.278, 2.555, 2.71], [3.832, 5.11, 2.71], [3.832, 2.555, 2.71], [2.555, 2.547, 3.613], [2.555, 0.009, 3.613], [-0.0, 2.544, 3.613], [0.0, 0.013, 3.614], [2.555, 3.833, 4.496], [-0.001, 3.833, 4.5], [2.556, 1.279, 4.523], [5.108, 1.279, 4.531], [3.856, 3.831, 5.395], [1.253, 3.833, 5.394], [3.821, 1.275, 5.45], [1.288, 1.276, 5.446], [1.279, 0.004, 6.331], [3.83, 2.549, 6.33], [3.83, 0.001, 6.333], [1.28, 2.55, 6.328], [2.554, 4.685, 6.98], [2.555, 2.98, 6.979], [0.001, 2.561, 7.333], [-0.0, 5.105, 7.336], [0.0, 3.832, 8.125], [0.001, 1.279, 8.118], [3.753, 3.832, 9.484], [1.356, 3.831, 9.486], [3.77, 1.277, 9.501], [1.342, 1.277, 9.5], [2.555, 5.107, 11.263], [2.555, 2.555, 11.263], [5.11, 2.561, 11.273], [5.11, 5.101, 11.273], [1.275, 1.275, 13.028], [1.275, 3.83, 13.039], [3.834, 1.275, 13.028], [3.834, 3.83, 13.039], [5.109, 5.11, 14.799], [5.109, 2.55, 14.799], [2.554, 5.111, 14.792], [2.554, 2.549, 14.792], [3.83, 3.83, 16.552], [3.831, 1.275, 16.559], [1.279, 3.83, 16.552], [1.278, 1.275, 16.559], [2.554, 2.552, 18.32], [2.554, 5.107, 18.32], [5.109, 2.556, 18.317], [5.109, 5.103, 18.317]]}}], "run_times": ["structure search with the learned potential PET-MAD, 2 runs (104 to 134 atoms): 756 to 1,357 s each on 16 vCPUs (AMD EPYC).", "r²SCAN relaxation in our DFT code (104 atoms): 158 s on 16 vCPUs (AMD EPYC).", "r²SCAN single point in our DFT code (104 atoms): 450 s on 16 vCPUs (AMD EPYC)."]}